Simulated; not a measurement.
{"formula": "EuThGe2O7", "space_group": "C2", "property": "electric field gradients and quadrupole couplings", "method": {"name": "r²SCAN", "program": "dft", "known_error": "In our tests on 74 crystals, none a known magnet or with a U, 83 quadrupole couplings lay typically 10% from the measured ones, but small ones can be far off, and in four salts with nearly degenerate d orbitals Fe's Mössbauer splittings were mostly 1.6 to 3 times too large."}, "notes": ["The gradients are for atoms at rest. Vzz is the tensor's principal value of largest size. A coupling is the size of eQVzz/h, for the isotope's tabulated quadrupole moment Q (Stone, IAEA, INDC(NDS)-0833, 2021). A site's number counts its element's sites in the structure's order.", "Spin–orbit coupling is left out, which can move the gradients at and beside Eu and Th. In our tests it moved some heavy elements' by next to nothing, and Bi's in Bi₂Se₃ by over half.", "We haven't compared a gradient at Eu with measurement, so the known error doesn't cover it.", "We haven't compared a gradient at Th with measurement, so the known error doesn't cover it.", "The gradients are those of the magnetic state, whose order, uneven filling of the orbitals or slight distortion can give a site a gradient or an asymmetry that the structure's symmetry forbids. Where it makes a site's atoms differ, the largest is given. An NQR line leaves out the hyperfine field of that order, which would split it.", "The remaining notes are on the crystal's structure and ground state.", "r²SCAN can make the volume of a compound of divalent Eu 5% too small.", "r²SCAN can choose the wrong magnetic order in a metal."], "caution": "Some of these results are doubtful; see the notes after them.", "structure": {"cell": {"a": 7.397, "b": 9.492, "c": 4.991, "beta": 101.17}, "sites": [["Eu", "2a", 0, 0, 0], ["Th", "2a", 0, 0.6032, 0], ["Ge", "4c", 0.216, 0.2865, 0.4208], ["O", "2b", 0, 0.2377, 0.5], ["O", "4c", 0.1228, 0.7925, 0.2743], ["O", "4c", 0.2085, 0.4417, 0.2307], ["O", "4c", 0.238, 0.6415, 0.7737]], "relaxed_in": "r²SCAN", "starting_structure": "a calculated one from the Alexandria database"}, "values": {"sites": {"Eu": {"Vzz_1e21_V_per_m2": 19.5, "asymmetry": 0.65, "isotope": "151Eu", "quadrupole_coupling_size_MHz": 426, "highest_NQR_line_MHz": 119}, "Th": {"Vzz_1e21_V_per_m2": 33.3, "asymmetry": 0.67, "isotope": "229Th", "quadrupole_coupling_size_MHz": 2502, "highest_NQR_line_MHz": 700}, "Ge": {"Vzz_1e21_V_per_m2": 5.52, "asymmetry": 0.41, "isotope": "73Ge", "quadrupole_coupling_size_MHz": 26.1, "highest_NQR_line_MHz": 4.3}, "O1": {"Vzz_1e21_V_per_m2": 12.3, "asymmetry": 0.3, "Vzz_axis": "at 15° to its shortest bond (to Ge)", "isotope": "17O", "quadrupole_coupling_size_MHz": 7.61, "highest_NQR_line_MHz": 2.24}, "O2": {"Vzz_1e21_V_per_m2": 9.22, "asymmetry": 0.19, "Vzz_axis": "towards a neighbouring Ge", "isotope": "17O", "quadrupole_coupling_size_MHz": 5.71, "highest_NQR_line_MHz": 1.7}, "O3": {"Vzz_1e21_V_per_m2": 9.06, "asymmetry": 0.16, "Vzz_axis": "towards a neighbouring Ge", "isotope": "17O", "quadrupole_coupling_size_MHz": 5.61, "highest_NQR_line_MHz": 1.67}, "O4": {"Vzz_1e21_V_per_m2": 8.41, "asymmetry": 0.1, "Vzz_axis": "towards a neighbouring Ge", "isotope": "17O", "quadrupole_coupling_size_MHz": 5.21, "highest_NQR_line_MHz": 1.56}}}, "ground_state": {"method": "r²SCAN", "program": "dft", "energy_above_hull_meV_per_atom": 64, "magnetic_order": "ferromagnetic", "kind_of_order_is_decided_in_this_method": false}, "notes_on_the_results": {"notes": ["By Löwdin's projections, O1's p orbital along the axis of Vzz holds 1.49 electrons, and the two across it 1.80 each on average; O2's p orbital along the axis of Vzz holds 1.52 electrons, and the two across it 1.74 each on average; O3's p orbital along the axis of Vzz holds 1.52 electrons, and the two across it 1.75 each on average. These counts move charge from anions to cations, so they compare only between sites with like neighbours, and to about 0.03 electron. In our tests such counts followed large changes of a gradient, but not always those of about 10%.", "At Eu, Th and Ge, a coarser mesh of k-points may change the gradient by up to a quarter, or by 0.04 × 10²¹ V/m² where it is small.", "The remaining notes are on the crystal's structure and ground state.", "Going by its formulas, the lowest mixture of competing phases holds more trivalent Eu than the crystal does. r²SCAN binds that ion too weakly, and so puts the crystal too low against that mixture.", "The magnetic order is undecided, since the lowest states are too close to rank with confidence.", "r²SCAN puts europium's filled 4f states too high, which often closes a gap, and then makes its magnetic order unreliable. In that functional the crystal's electrons nearly fill whole bands, so the real one may well be a semiconductor.", "Spin–orbit coupling takes the ground state's density of states at the Fermi level from 0.13 to 0.00 per eV per atom."]}, "run_times": {"this_property": ["r²SCAN single point with electric field gradients, 2 runs (11 atoms, spin-polarised): 2.4 min (576 k-points) and 5.9 min (1,296 k-points) on 16 vCPUs (Intel Xeon).", "r²SCAN single point (11 atoms, 576 k-points, spin-polarised): 2.9 min on 16 vCPUs (Intel Xeon).", "Together these used 3.0 vCPU-hours."]}}